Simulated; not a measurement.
{"formula": "V3PdAg", "space_group": "I4mm", "property": "magnetocrystalline anisotropy and orbital moments", "method": {"name": "r²SCAN with spin–orbit coupling, in the projected form, by second variation, summed by tetrahedra", "program": "dft", "known_error": "On 20 ferromagnetic metals in our tests, given their measured structures and orders, it had the measured easy direction for 16 and the anisotropy constant within a factor of two for 10, but another order can reverse its sign. r²SCAN has no unique form for spins that can tilt. On 60 random magnets with small cells, in the DFT code but with smearing, older PAW data and coarser k-meshes, the spin–orbit part in its multicollinear form, which we trust less, differed from the projected form's by a median of 21%, and had the other sign for 6. In the projected form, second variation came within 10% of self-consistent runs for 56 of the 58 of those that had both."}, "notes": ["In the calculated order, spins are opposed in all of the V1–V2 pairs at 2.82 Å and in all of the V1–V1 pairs at 3.02 Å. An element's sites are numbered as they come in the structure. The real crystal's pattern can be another.", "The anisotropy is for 0 K, and includes the dipolar energy. We haven't tested the orbital moments against measurements.", "The remaining notes are on the crystal's structure and ground state.", "r²SCAN can give a metal moments that are too large, or that the real one lacks, and can choose the wrong order.", "r²SCAN's large moments on V made several metals' volumes over 5% too large in our tests."], "structure": {"cell": {"a": 3.023, "c": 16.025}, "sites": [["V", "2a", 0, 0, 0], ["V", "2a", 0, 0, 0.1761], ["V", "2a", 0, 0, 0.5865], ["Pd", "2a", 0, 0, 0.7719], ["Ag", "2a", 0, 0, 0.3883]], "relaxed_in": "r²SCAN", "starting_structure": "a calculated one from the Open Quantum Materials Database"}, "values": {"anisotropy_constant_MJ_per_m3": 0.1, "anisotropy_energy_meV_per_magnetic_atom": 0.023, "easy_axis": "[1 −1 0]", "hard_axis": "[110]", "direction_is_clear_of_the_k_point_error": true, "orbital_moments_μB": {"spins along [1 −1 0]": {"V1": -0.018, "V2": -0.004}, "spins along c": {"V1": -0.018, "V2": -0.008}}}, "ground_state": {"method": "r²SCAN", "program": "dft", "energy_above_hull_meV_per_atom": 72, "magnetic_order": "antiferromagnetic"}, "notes_on_the_results": {"notes": ["Spin–orbit coupling is added to the collinear state by second variation. In r²SCAN the spin moments within atomic spheres are V1 ±1.55, V2 ±1.27 μB.", "The easiest direction is [1 −1 0]. Spins along c cost 0.0230 meV per magnetic atom more, and along [110], the hardest, 0.0294. The barrier between the first two is K = 0.101 MJ/m³, to within about 0.025 from the k-points and how they are summed. The order has less symmetry than the crystal, and this is for the domain whose spins are reversed by the shortest step along [1 −1 1] and kept by that along [111].", "In meV per magnetic atom, the energy along c less that along [1 −1 0] is made of +0.0260 from spin–orbit coupling in second variation with smearing, +0.0000 from removing the smearing and −0.0030 from the dipolar fields between the atoms (without a sample's shape). Half the change in each element's spin–orbit energy is V −0.0014, Pd +0.0297, Ag −0.0030. That splits what two elements cause together equally between them, and would add up to the first part if second order were exact.", "Orbital moments are means over a site's atoms, projected on orthogonalised (Löwdin) atomic orbitals, in second variation, and positive where parallel to the atom's spin.", "The dipolar part is summed over the spin density of the run without spin–orbit coupling. It leaves out each atom's field on itself, taking an atom to be all the points that lie nearest to it. With touching spheres as the atoms, it would be −0.0028 meV per magnetic atom, in place of −0.0030.", "In its projected form, r²SCAN sees the spin density only along the direction that is being tested, so a tilt of the spins away from that direction has no exchange field.", "The finest k-mesh has 2,304 points. The directions' energies are summed on it by tetrahedra, which have no smearing but converge more slowly with the k-mesh. The density, the spin and orbital moments and the elements' shares have a Gaussian smearing of 0.1 eV. The PAW data and the cutoff, of 462 eV, are the defaults of the DFT code."]}, "run_times": {"this_property": ["r²SCAN single point (10 atoms, 288 k-points, spin-polarised): 24 s on 8 vCPUs (Intel Xeon).", "NumPy and SciPy, dipolar sum over the spin density: 4 s on 8 vCPUs (Intel Xeon).", "r²SCAN single point with force-theorem magnetic anisotropy, continued from the converged state (10 atoms, 288 k-points, 2,304-point k-mesh for the non-self-consistent bands, spin-polarised): 3.4 min on 8 vCPUs (Intel Xeon).", "Together these used 31 vCPU-minutes."]}}